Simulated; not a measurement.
{"formula": "SrNi4As2", "space_group": "Cmmm", "property": "orbital make-up of the electronic states", "method": {"name": "r²SCAN, with Löwdin's projections of the states", "program": "our DFT code", "known_error": "In our tests on 61 crystals, our DFT code and VASP agreed within 0.05 eV on a centre and 1 point on a share nine times in ten, but another choice of orbitals often changes a share by 10 to 60% of itself, and typically moves a centre by 0.1 eV, or by 0.3 for an early metal's d and 0.7 for a metal's p."}, "notes": ["Our DFT code projects the states on free atoms' orbitals, made orthogonal by Löwdin's method, and our own script averages over energy, so counts and shares are approximate.", "A shell's centre is the mean energy of the middle 80% of its filled states, over all its element's atoms, and its marks are the means around their 10% and 90% points. Its count includes its share of the bonds, so a formally empty shell has one too.", "Energies are from the Fermi level, and states are counted down to −12 eV, or −17 for As 4s and As 4p. A shell may have gaps between its marks, so its centre is a mean and needn't be a level. Weight in a distant band can pull a mark far out, and the centre too.", "Densities of states are of both spins, and are converged to about 5%, except beside narrow peaks and in dips. Those at the Fermi level are averaged over about 0.1 eV, so beside a steep edge they take in its tail.", "The rest of the states lies in shells that aren't named, such as most elements' outer s, or in no orbital, as between the atoms. Most metals' empty p shells aren't projected on, so their neighbours' counts and shares take in part of that weight.", "The empty d shell of Sr is projected on for the shares, and not for the counts.", "The d shell of Sr is wide enough to take in part of the neighbours' states, so its weight at the Fermi level can be too high."], "caution": "The crystal's structure or ground state is in some doubt; see the notes after the results.", "values": {"filled_shells": {"Ni 3d": {"electrons_per_atom": 8.9, "centre_eV": -1.82, "lower_mark_eV": -3.6, "upper_mark_eV": -0.5}, "As 4s": {"electrons_per_atom": 1.7, "centre_eV": -11.87, "lower_mark_eV": -12.6, "upper_mark_eV": -7.0}, "As 4p": {"electrons_per_atom": 4.1, "centre_eV": -4.11, "lower_mark_eV": -6.0, "upper_mark_eV": -1.2}}, "states_at_the_fermi_level_per_eV_per_atom": 0.9, "mean_states_per_eV_per_atom_in_ranges_from_the_fermi_level": {"−1.5 to 0 eV": 1.47, "−0.3 to 0 eV": 1.09, "0 to 0.3 eV": 0.68, "0 to 1.5 eV": 0.47}, "shares_at_the_fermi_level_percent": {"Ni 3d": 72, "As 4p": 17, "Sr 4d": 5, "As 4s": 1, "the rest": 5}, "states_at_the_fermi_level_per_eV_per_atom_of_its_element": {"Sr 4d": 0.3, "Ni 3d": 1.14, "As 4s": 0.03, "As 4p": 0.52}}, "structure": {"cell": {"a": 3.977, "b": 14.281, "c": 3.957}, "sites": [["Sr", "2a", 0, 0, 0], ["Ni", "4i", 0, 0.3016, 0], ["Ni", "4j", 0, 0.1971, 0.5], ["As", "4j", 0, 0.3826, 0.5]], "relaxed_in": "r²SCAN", "starting_structure": "a calculated one from the Alexandria database"}, "ground_state": {"method": "r²SCAN", "program": "our DFT code", "energy_above_hull_meV_per_atom": 80, "magnetic_order": "ferromagnetic"}, "notes_on_the_results": {"notes": ["Within 1.5 eV of the Fermi level the density of states, per eV and atom and averaged over about 0.1 eV, is highest (2.35) at −0.80 eV. It stays above half of that from −1.03 to −0.43 eV. Within 1.5 eV of the Fermi level it is lowest (0.36) at +1.25 eV.", "The remaining notes are on the crystal's structure and ground state.", "Another structure of this formula, one from Alexandria in space group R-3m, lies 37 meV per atom below the crystal.", "DFT often gives a metal weak moments that the real one lacks, so this one's may not be real."]}, "run_times": {"this_property": ["Our DFT code, r²SCAN single point with density of states, 4 runs (7 atoms, 17×17×17 k-mesh for the density of states, spin-polarised): from 54 s (9×9×9 k-mesh) to 4.5 min (14×14×14 k-mesh) on 16 vCPUs, summing to 12 min.", "Our DFT code, r²SCAN single point with density of states, 2 runs (7 atoms, 14×14×14 k-mesh, 17×17×17 k-mesh for the density of states, spin-polarised): 7.5 to 11 min each on 32 vCPUs (Intel Xeon).", "Together these used 13 vCPU-hours.", "Of these, the runs added for the analysis of the shells (methods run: r²SCAN) used 5.8 vCPU-hours.", "Of these, the runs added for the analysis of the Fermi level (methods run: r²SCAN) used 7.1 vCPU-hours.", "A calculation may also rest on runs that weren't added for it."]}}